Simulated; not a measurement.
{"fragment": "Si(CH3)3(N(CH3)2)", "formula": "SiC5H15N", "face": "Mo(110)", "about": "Part of a network of reactions for the thermal atomic layer deposition of Mo on itself. The slab was cut from the crystal at rev-vdW-DF2's lattice (a = 3.149 Å), and is 6.7 Å thick, with its lowest 50% of atoms held. In rev-vdW-DF2's tests of this slab with Cl, CO and an adatom, a finer k-mesh than the energies' moved an energy of adsorption by up to 0.03 eV (1.5%), a wider cell (where the site was the same) by 0.02 eV (0.8%), and more held layers by 0.02 eV (0.9%), where the percentages are of those energies' mean size. ", "method": "Plane-wave PAW DFT. rev-vdW-DF2 made the structures and vibrations, from starts that learned potentials proposed, and r²SCAN+rVV10, optB88-vdW and RPBE are single points on those structures. optB88-vdW is close kin to rev-vdW-DF2, so their agreement shows little, and RPBE has no dispersion, so it binds large fragments too weakly. A star marks what is adsorbed. Each fragment is alone in its cell on a clean face, where a film that grows is crowded and rough. Energies are electronic, with no zero-point energy unless they say so. The slab is Mo64, with its lowest 32 atoms held, in a cell of 1.12 nm² by 25 Å, with a dipole correction. Its k-mesh is 2×2 shifted for structures and 3×3 for energies, which are extrapolated from a Gaussian smearing of 0.2 eV. Each energy had a search for lower electronic states. rev-vdW-DF2's also tested for a magnet, and the other methods have spin only where it found one. Free molecules and solids were relaxed in rev-vdW-DF2 too, in cells and meshes of their own, and each method has one cutoff for them and the slab. Atoms count as bonded within 1.22 times the sum of their covalent radii plus 0.1 Å, and hollows of different stacking aren't told apart. Wavenumbers are with the slab held still, so by the reduced mass the stretch of a bond to one of its atoms is too low, by up to about half where that atom is much the lighter.", "search": "The learned potential PET-MAD relaxed 112 starts, which were made by bringing the free molecule down onto the face, so a form that lies behind a barrier isn't among them. It then tried 96 changes to the lowest. Another learned potential relaxed 144 more starts. DFT relaxed 5 of the proposed structures.", "known_errors": ["Against 9 binding energies of H, O and small molecules on Ru, Rh and Ir, derived from measurements, the mean absolute error was 0.33 eV (29% of the mean size) in rev-vdW-DF2, 0.49 (43%) in r²SCAN+rVV10, 0.33 (29%) in optB88-vdW and 0.29 (25%) in RPBE. In rev-vdW-DF2, all of them were too strong. RPBE's error is mostly that of NH₃ and two alkanes, which it binds too weakly or not at all. In rev-vdW-DF2, 7 differences between them of over 0.2 eV (0.61 on average) were 25% off, and 100% had the right sign. So rev-vdW-DF2 missed our pass mark (0.2 eV and 25%, with differences under 50% off and 85% right in sign). Trends between faces are barely tested. No measured case had a halogen, a precursor or a large ligand, or was on Mo or a compound.", "A random 75 early fragments were searched again, about three times as hard and from another seed. In rev-vdW-DF2 that found a state over 0.1 eV lower (3% of a mean formation energy) in 6 of them, by at most 0.8 eV. The larger ones among them had had about 50 to 65 starts on PET-MAD, where later ones have 112."], "adsorption_energy_eV": {"reaction": "Si(CH3)3(N(CH3)2)(g) → Si(CH3)3(N(CH3)2)*", "rev-vdW-DF2": -1.11, "r²SCAN+rVV10": -1.32, "optB88-vdW": -1.18, "RPBE": 0.48, "range": "1.80 eV, 176% of their mean size (0.21 eV without RPBE)", "signs": "differ, but only by RPBE's"}, "formation_energy_eV": {"reaction": "5 CH4(g) + NH3(g) + SiH4(g) → Si(CH3)3(N(CH3)2)* + 6 H2(g)", "rev-vdW-DF2": 1.1, "r²SCAN+rVV10": 1.16, "optB88-vdW": 0.97, "RPBE": 3.62, "range": "2.65 eV, 155% of their mean size (0.19 eV without RPBE)", "signs": "agree"}, "desorption": {"about": "Whole, by detailed balance with an ideal gas, assuming that every collision sticks with no barrier, on 15 sites a nm². It may react sooner. The adsorbate's atoms vibrate harmonically on a rigid slab, with imaginary modes and those under 50 cm⁻¹ raised to that, which understates the entropy of what is loosely bound.", "°C": [200, 300, 400], "rev-vdW-DF2_zero_point_change_on_adsorbing_eV": -0.01, "free_energy_of_adsorption_at_10_Pa_eV": {"rev-vdW-DF2": [0.28, 0.57, 0.86], "r²SCAN+rVV10": [0.07, 0.36, 0.65], "optB88-vdW": [0.22, 0.51, 0.8]}, "log10_rate_constant_per_s": {"rev-vdW-DF2": [6.9, 8.9, 10.2], "r²SCAN+rVV10": [4.7, 7.0, 8.7], "optB88-vdW": [6.2, 8.3, 9.8], "range": [2.2, 1.9, 1.5]}, "unbound_at_this_structure_or_too_weakly_bound_for_a_rate_in": ["RPBE"]}, "in_rev-vdW-DF2": {"bonded": "N to 1 Mo", "bonds_to_the_slab_Å": {"N5–Mo(s)": [2.43]}, "own_bonds_Å": {"C1–N5": 1.49, "N5–C6": 1.49, "N5–Si10": 1.84, "Si10–C11": 1.87, "Si10–C15": 1.87, "Si10–C19": 1.89}, "bader_charge_e": -0.1, "bader_charges_e": {"C1": 0.27, "N5": -1.35, "C6": 0.27, "Si10": 2.83, "C11": -0.75, "C15": -0.75, "C19": -0.7}, "work_function_eV": {"clean": 4.84, "with_it": 3.53}, "d_band_centre_of_the_bonded_atoms_when_clean_eV": -0.21, "largest_move_of_a_slab_atom_Å": 0.16, "wavenumbers_cm-1": "31 40 50 74 78 132 142 162 175 196 200 215 242 245 260 319 329 353 364 443 557 635 652 664 677 740 745 798 827 831 878 988 1040 1082 1103 1184 1233 1236 1249 1342 1361 1365 1371 1383 1396 1401 1405 1416 1419 1452 1460 2725 2731 2814 2817 2898 2900 2941 2946 2947 3006 3009 3010 3016 3018 3025", "poses_and_their_eV_above_it_on_the_structures_mesh": [["N to 1 Mo", 0.0], ["N to 1 Mo", 0.05]], "structure_Å": "C1 0.00 0.00 2.88; H2 0.78 -0.53 2.28; H3 0.28 -0.18 3.94; H4 -0.98 -0.44 2.68; N5 0.02 1.45 2.55; C6 1.38 1.94 2.88; H7 1.47 3.02 2.68; H8 2.14 1.38 2.28; H9 1.64 1.74 3.94; Si10 -1.22 2.32 3.60; C11 -2.94 1.65 3.34; H12 -3.44 2.06 2.44; H13 -3.00 0.55 3.29; H14 -3.57 1.97 4.19; C15 -1.15 4.17 3.34; H16 -1.67 4.65 4.19; H17 -0.14 4.59 3.28; H18 -1.71 4.50 2.43; C19 -0.75 1.99 5.40; H20 0.24 2.38 5.67; H21 -0.78 0.93 5.67; H22 -1.48 2.51 6.03; Mo(s) -0.36 1.71 0.16"}, "run_times": ["a search for a fragment's poses with the learned potential PET-MAD (86 atoms): 984 s on 16 vCPUs (Intel Xeon).", "relaxations with a learned potential, and not DFT (86 atoms): 20 s on one shared H100.", "rev-vdW-DF2 relaxation of a slab, 6 runs (64 to 86 atoms): 29 to 346 s each on 16 vCPUs (AMD EPYC, Intel Xeon).", "rev-vdW-DF2 single point on a slab, with a search for lower electronic states, 3 runs (64 to 86 atoms): 20 to 359 s each on 16 vCPUs (AMD EPYC).", "r²SCAN+rVV10 single point on a slab, with a search for lower electronic states, 2 runs (64 to 86 atoms): 166 to 409 s each on 16 vCPUs (AMD EPYC, Intel Xeon).", "optB88-vdW single point on a slab, with a search for lower electronic states, 2 runs (64 to 86 atoms): 41 to 259 s each on 16 vCPUs (AMD EPYC, Intel Xeon).", "RPBE single point on a slab, with a search for lower electronic states, 2 runs (64 to 86 atoms): 45 to 115 s each on 16 vCPUs (AMD EPYC, Intel Xeon).", "rev-vdW-DF2 force constants of an adsorbate by finite differences in the DFT code, 4 runs (86 atoms): 569 to 1,214 s each on 16 vCPUs (AMD EPYC)."]}